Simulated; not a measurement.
{"formula": "NiMn(SeO4)2", "space_group": "P-3m1", "property": "band gap", "method": {"name": "HSE06, without phonons or spin–orbit coupling", "program": "dft", "known_error": "In our tests on 44 magnetic insulators of 3d metals, HSE06 missed the measured gap, mostly an edge of absorption, by 0.7 eV on average, and was usually too wide."}, "notes": ["Whether the gap is direct is judged in the zone of the magnetic cell, which is twice as large as the crystal's primitive cell and folds its bands.", "Excitations within a partly filled d shell can absorb light far below this gap.", "The remaining notes are on the crystal's structure and ground state.", "r²SCAN+U can choose the wrong magnetic order, or give one to a crystal that really has none."], "structure": {"cell": {"a": 5.355, "c": 6.209}, "sites": [["Ni", "1a", 0, 0, 0], ["Mn", "1b", 0, 0, 0.5], ["Se", "2d", "1/3", "2/3", 0.3024], ["O", "2d", "1/3", "2/3", 0.5616], ["O", "6i", 0.163, 0.837, 0.2223]], "relaxed_in": "r²SCAN+U (U = 2.4 eV on Ni and 1.7 eV on Mn)", "starting_structure": "a calculated one from the Alexandria database"}, "values": {"band_gap_eV": 4.13, "gap_type": "direct", "least_direct_gap_eV": 4.13, "sizes_of_the_largest_moments_within_atomic_spheres_μB": {"Mn": 4.42, "Ni": 1.74}}, "ground_state": {"method": "r²SCAN+U", "program": "dft", "energy_above_hull_meV_per_atom": 136, "band_gap_eV": 3.0, "magnetic_order": "antiferromagnetic"}, "run_times": {"this_property": ["HSE06 single point with band energies (24 atoms, 24 k-points, bands at 6 k-points, spin-polarised): 66 s on 16 vCPUs (AMD EPYC)."]}}